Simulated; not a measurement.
{"formula": "Pd5Au", "space_group": "C2/m", "property": "magnetic ground state among collinear orders", "method": {"name": "r²SCAN", "program": "dft", "known_error": "On metals with no moment on V to Ni or in an f shell in our tests, it told rightly whether a magnet has a net moment or is an antiferromagnet in 4 of 7, gave moments to 7 of 18 that have no magnetic order, and made weak magnets' moments several times too large. Its competing phases and elements may have used any of our builds. Put on one zero, their energies agreed within 0.13 meV per atom in nine of ten, but about one magnetic run in fifty ended in another state."}, "notes": ["The moments are spins alone, and a site's is that within a sphere whose radius is about 0.4 of its atom's shortest bond.", "A label such as Pd1 counts that element's sites, in the structure's order.", "The values with spin–orbit coupling rest on a further run, with no atom moved and the spins started along c. All the others leave it out."], "caution": "Some of these results are doubtful; see the notes after them.", "values": {"magnetic_order": "ferromagnetic", "kind_of_order_is_decided_in_this_method": true, "net_moment_μB_per_formula_unit": 1.69, "magnetisation_T": 0.21, "site_moments_μB": {"Pd1": 0.37, "Pd2": 0.36, "Pd3": 0.31, "Au": 0.06}, "spin_polarisation_at_fermi_level_percent": -66, "with_spin_orbit": {"sizes_of_spin_moments_μB": {"Pd": 0.24}, "net_spin_moment_μB_per_formula_unit": 1.17}, "without_it_on_the_same_k_points": {"sizes_of_spin_moments_μB": {"Pd": 0.3}, "net_spin_moment_μB_per_formula_unit": 1.47}, "list_of_orders": [{"order": "parallel spins", "energy_meV_per_magnetic_atom": 0}, {"order": "no moments", "energy_meV_per_magnetic_atom": 6.6}]}, "structure": {"cell": {"a": 4.832, "b": 8.381, "c": 4.83, "beta": 109.33}, "sites": [["Pd", "2a", 0, 0, 0], ["Pd", "4g", 0, 0.3318, 0], ["Pd", "4h", 0, 0.1664, 0.5], ["Au", "2d", 0, 0.5, 0.5]], "relaxed_in": "r²SCAN", "starting_structure": "a calculated one from the Alexandria database"}, "ground_state": {"method": "r²SCAN", "program": "dft", "energy_above_hull_meV_per_atom": 7}, "notes_on_the_results": {"notes": ["By their coarse meshes of k-points, the list's energies can be several meV off.", "The polarisation is averaged over about 0.1 eV, and is negative since it favours the minority spin.", "DFT often gives a metal weak moments that the real one lacks, so this one's may not be real.", "This is the lowest state found from 26 collinear starts. The list's distances and energies, per Pd, are from rougher runs with fewer k-points, on the structure relaxed from parallel spins. With the two compared states relaxed and with the full k-points, the best other state lies 7.9 meV per Pd higher."]}}